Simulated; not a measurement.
{"formula": "Mg2(PO4)(OH)·3H2O", "space_group": "P2_1/c", "property": "a calculation that gave no result", "of": {"calculation": "Bader's analysis"}, "method": {"name": "Bader's analysis, for the crystal as relaxed in r²SCAN", "program": "dft"}, "notes": ["The remaining notes are on the crystal's structure and ground state.", "The gap in r²SCAN is typically 20 to 30% too narrow, by our tests."], "structure": {"cell": {"a": 4.704, "b": 12.91, "c": 10.42, "beta": 104.59}, "sites": [["Mg", "4e", 0.051, 0.0103, 0.1552], ["Mg", "4e", 0.0609, 0.7111, 0.5013], ["H", "4e", -0.0107, 0.1811, 0.7574], ["H", "4e", 0.0491, 0.1117, 0.4143], ["H", "4e", 0.3146, 0.1813, 0.84], ["H", "4e", 0.3436, 0.1708, 0.4537], ["H", "4e", 0.3849, 0.6059, 0.8526], ["H", "4e", 0.4337, 0.5653, 0.5251], ["H", "4e", 0.4432, 0.0083, 0.6796], ["P", "4e", 0.4011, 0.6776, 0.2765], ["O", "4e", 0.1226, 0.1469, 0.8357], ["O", "4e", 0.1692, 0.1552, 0.4851], ["O", "4e", 0.2089, 0.5797, 0.2389], ["O", "4e", 0.2259, 0.5639, 0.5166], ["O", "4e", 0.2603, 0.7461, 0.8572], ["O", "4e", 0.2898, 0.1465, 0.142], ["O", "4e", 0.3619, 0.5346, 0.8212], ["O", "4e", 0.4162, 0.7326, 0.1464]], "relaxed_in": "r²SCAN", "starting_structure": "a measured one from the Crystallography Open Database"}, "ground_state": {"method": "r²SCAN", "program": "dft", "energy_above_hull_meV_per_atom": 0, "magnetic_order": "none"}, "notes_on_the_results": {"notes": ["The DFT code has no result, since this run didn't finish."]}, "run_times": {"this_calculation": ["r²SCAN single point with Bader charges, stopped by an error, 3 runs (72 atoms, 81 k-points): 5.0 to 6.2 min each on 16 vCPUs (AMD EPYC), summing to 16 min."]}}